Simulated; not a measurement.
{"series": "the passivants of one O vacancy (at O188, a vacancy of O) in a stack of amorphous HfO₂ on amorphous InGaZn₄O₇, by the passivant", "what_changes": "the passivant", "about": "These values are gathered from the members' own records, and the series may have further members that aren't given here. A pair of members is compared in the methods that have both. The methods disagree on it if two put it in opposite orders, each by more than any stated margin, and it's otherwise too close to tell if one is within that margin. Signs are counted likewise. A percentage is null where the mean size is within the margin. Agreement between methods doesn't show that they're right.", "quantities": [{"quantity": "the binding energy against the free atoms or radicals, in eV, with the Fermi level at mid-gap in amorphous InGaZn₄O₇", "methods_and_checks": ["Plane-wave PAW DFT, with waves that fade out about a cutoff of 510 eV and end at 561, the one k-point (¼, ¼, ¼) and 0.01 eV of Gaussian smearing. The meta-GGA r²SCAN and the screened hybrid HSE06 each relaxed all the atoms, at a fixed lattice. The learned potential PET-MAD proposed the forms. Each defect is in its lowest held charge, and a group such as OH is whole unless a note says otherwise. A layer's band edges are calculated apart, in the same functional on a k-mesh, and lined up by the potential at its inner atoms. They are the bulk material's, and lack a thin layer's confinement, though a monolayer's are those of the lone sheet. A crystal's have r²SCAN's shift from spin–orbit coupling, which nothing else has, and a glass's lie in the tails of its bands. Against 10 measured activation energies of H₂'s reaction with dangling bonds and of the H's loss, with zero-point terms, HSE06 was 0.35 eV off on average (16% of their size). That missed our marks, but beat predicting no change between like cases. The others' mean misses were: HISS 0.36 eV (17%), r²SCAN 0.39 eV (18%). At the Si and Ge of a channel, its barriers counted from H₂ in the gas were on average 0.33 eV too low (21%), and its energies to free an H atom 0.48 eV too high (18%). Some of the measured barriers count from H₂ dissolved in the oxide, which could move that first error by 0.1 eV (6%) either way. Those are all in Si, SiGe, SiC or SiO₂, and no other material's, passivant's or step's energy was checked. r²SCAN's anharmonic X–H stretches were on average 2.6% from 12 measured ones, some of them on free surfaces. That failed our check, as it did no better between like cases than predicting no change. Against 10 measured levels of dangling bonds at Si and SiC under SiO₂, HSE06 was 0.58 eV off on average (28% of the gap). That failed our check, as it did no better between like cases than predicting no change. On Si its +1/0 levels were on average 0.31 eV too low (28%), and its 0/−1 levels 0.13 eV too high (12%). On SiC those of a C adatom over a second-layer C, which may not be the measured centre, were 2.01 eV too high (62%). Against 46 measured levels of main-group defects in bulk crystals, placed in the middle of such stacks' channels, HSE06 gave a value for 43, and was 0.13 eV off on average (7% of the gap). That missed our marks, but beat predicting no change between like cases. Against 24 measured levels of transition metals placed likewise, HSE06 was 0.18 eV off on average (13% of the gap). That passed our check. Against 9 measured levels in insulators, which are less surely assigned, HSE06 gave a value for 7, and was 0.54 eV off on average (8% of the insulator's calculated gap), mostly too low. That missed our marks, but beat predicting no change between like cases. Against 36 measured valence offsets at insulators, HSE06 was 0.73 eV off on average (36% of their size), mostly too low. That missed our marks, but beat predicting no change between like cases. HSE06's isotropic hyperfine couplings were a median of 22% from 9 measured ones. That missed our marks, but beat predicting no change between like cases."], "members": [{"member": "F", "note": "At mid-gap HSE06 has the charge +2 when bare, and +1 with the passivant.", "HSE06": 3.84, "HISS": 4.01, "r²SCAN": 4.48}, {"member": "H", "note": "At mid-gap HSE06 has the charge +2 when bare, and +3 with the passivant. In HSE06's charge +3 the passivant has left the vacancy's neighbours, and bonds only to O198. That charge's energies and levels are those of the open vacancy with the passivant beside it. With the passivant: In HSE06 these atoms have left their sites in the clean stack, by up to 1.6 Å: in charge +3, Zn45. The energies and levels of such a charge include that rearrangement.", "HSE06": 4.36, "HISS": 4.48, "r²SCAN": 3.97}], "agreement": {"margin": 0.05, "all methods": {"on_each_member's_sign": {"agree": 2, "disagree": 0}, "on_each_pair's_order": {"agree": 0, "disagree": 1}}, "HISS against HSE06": {"on_each_member's_sign": {"agree": 2, "disagree": 0}, "on_each_pair's_order": {"agree": 1, "disagree": 0}, "mean_difference": 0.145, "mean_absolute_difference_as_percent_of_the_mean_size": 3.5, "mean_absolute_difference_in_changes_between_members_as_percent_of_their_mean_size": 9.6}, "r²SCAN against HSE06": {"on_each_member's_sign": {"agree": 2, "disagree": 0}, "on_each_pair's_order": {"agree": 0, "disagree": 1}, "mean_difference": 0.125, "mean_absolute_difference_as_percent_of_the_mean_size": 12.6, "mean_absolute_difference_in_changes_between_members_as_percent_of_their_mean_size": 198.1}}}, {"quantity": "the energy that passivation takes up, in eV, with atoms exchanged with their elements and the Fermi level at mid-gap in amorphous InGaZn₄O₇", "methods_and_checks": ["Plane-wave PAW DFT, with waves that fade out about a cutoff of 510 eV and end at 561, the one k-point (¼, ¼, ¼) and 0.01 eV of Gaussian smearing. The meta-GGA r²SCAN and the screened hybrid HSE06 each relaxed all the atoms, at a fixed lattice. The learned potential PET-MAD proposed the forms. Each defect is in its lowest held charge, and a group such as OH is whole unless a note says otherwise. A layer's band edges are calculated apart, in the same functional on a k-mesh, and lined up by the potential at its inner atoms. They are the bulk material's, and lack a thin layer's confinement, though a monolayer's are those of the lone sheet. A crystal's have r²SCAN's shift from spin–orbit coupling, which nothing else has, and a glass's lie in the tails of its bands. Against 10 measured activation energies of H₂'s reaction with dangling bonds and of the H's loss, with zero-point terms, HSE06 was 0.35 eV off on average (16% of their size). That missed our marks, but beat predicting no change between like cases. The others' mean misses were: HISS 0.36 eV (17%), r²SCAN 0.39 eV (18%). At the Si and Ge of a channel, its barriers counted from H₂ in the gas were on average 0.33 eV too low (21%), and its energies to free an H atom 0.48 eV too high (18%). Some of the measured barriers count from H₂ dissolved in the oxide, which could move that first error by 0.1 eV (6%) either way. Those are all in Si, SiGe, SiC or SiO₂, and no other material's, passivant's or step's energy was checked. r²SCAN's anharmonic X–H stretches were on average 2.6% from 12 measured ones, some of them on free surfaces. That failed our check, as it did no better between like cases than predicting no change. Against 10 measured levels of dangling bonds at Si and SiC under SiO₂, HSE06 was 0.58 eV off on average (28% of the gap). That failed our check, as it did no better between like cases than predicting no change. On Si its +1/0 levels were on average 0.31 eV too low (28%), and its 0/−1 levels 0.13 eV too high (12%). On SiC those of a C adatom over a second-layer C, which may not be the measured centre, were 2.01 eV too high (62%). Against 46 measured levels of main-group defects in bulk crystals, placed in the middle of such stacks' channels, HSE06 gave a value for 43, and was 0.13 eV off on average (7% of the gap). That missed our marks, but beat predicting no change between like cases. Against 24 measured levels of transition metals placed likewise, HSE06 was 0.18 eV off on average (13% of the gap). That passed our check. Against 9 measured levels in insulators, which are less surely assigned, HSE06 gave a value for 7, and was 0.54 eV off on average (8% of the insulator's calculated gap), mostly too low. That missed our marks, but beat predicting no change between like cases. Against 36 measured valence offsets at insulators, HSE06 was 0.73 eV off on average (36% of their size), mostly too low. That missed our marks, but beat predicting no change between like cases. HSE06's isotropic hyperfine couplings were a median of 22% from 9 measured ones. That missed our marks, but beat predicting no change between like cases."], "members": [{"member": "F", "note": "At mid-gap HSE06 has the charge +2 when bare, and +1 with the passivant.", "HSE06": -3.06, "HISS": -3.36, "r²SCAN": -3.62}, {"member": "H", "note": "At mid-gap HSE06 has the charge +2 when bare, and +3 with the passivant. In HSE06's charge +3 the passivant has left the vacancy's neighbours, and bonds only to O198. That charge's energies and levels are those of the open vacancy with the passivant beside it. With the passivant: In HSE06 these atoms have left their sites in the clean stack, by up to 1.6 Å: in charge +3, Zn45. The energies and levels of such a charge include that rearrangement.", "HSE06": -2.09, "HISS": -2.22, "r²SCAN": -1.64}], "agreement": {"margin": 0.05, "all methods": {"on_each_member's_sign": {"agree": 2, "disagree": 0}, "on_each_pair's_order": {"agree": 1, "disagree": 0}}, "HISS against HSE06": {"on_each_member's_sign": {"agree": 2, "disagree": 0}, "on_each_pair's_order": {"agree": 1, "disagree": 0}, "mean_difference": -0.215, "mean_absolute_difference_as_percent_of_the_mean_size": 8.3, "mean_absolute_difference_in_changes_between_members_as_percent_of_their_mean_size": 17.5}, "r²SCAN against HSE06": {"on_each_member's_sign": {"agree": 2, "disagree": 0}, "on_each_pair's_order": {"agree": 1, "disagree": 0}, "mean_difference": -0.055, "mean_absolute_difference_as_percent_of_the_mean_size": 19.6, "mean_absolute_difference_in_changes_between_members_as_percent_of_their_mean_size": 104.1}}}]}